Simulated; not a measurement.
{"property": "formation energy and charge levels of a defect in a 2D semiconductor or insulator", "host": "monolayer GaS (GaSe type)", "formula": "GaS", "defect": "Te on a site of S", "symbol": "Te_S", "series": ["Atoms on a site of S, in monolayer GaS, with what is put in changing", "Monolayers with Te on the site of an anion, with the host changing"], "method": "Plane-wave PAW DFT in our DFT code, on a free-standing monolayer that repeats only in its plane, with no symmetry and no vibrations. r²SCAN+rVV10 made 61 rough relaxations in a cell of 48 sites at one k-point, from different sites, remade bonds, random moves and net spins, and from the lowest neutral shapes among 120 relaxations in the learned potential PET-MAD and in another. r²SCAN+rVV10 relaxed the lowest few at each charge in the main cell of 144 sites at Γ, and HSE06, which has no dispersion here, relaxed the lowest few of those, and each charge's shape at the next. r²SCAN+rVV10 also tried HSE06's lowest. rev-vdW-DF2 relaxed only r²SCAN+rVV10's lowest, or failing that HSE06's. Each of these three functionals has its own lattice, which is held. Forces were brought under 0.025 eV/Å. The charges from −2 to +2 were tried. The screened hybrid is a single point on HSE06's structure. It is r²SCAN with a share of exact exchange that follows the sheet's calculated screening, from 15% at short range to 100% at long range. Spin–orbit coupling is only in the values that name it, which are single points with any moment along the normal. Each listed charge's lowest state in the main cell was tested by our DFT code's search for lower electronic states. A charged cell is corrected to a lone defect by our own form of the dielectric-slab correction (after Komsa and others, Phys. Rev. X 4, 031044), with r²SCAN+rVV10's static polarisabilities and the far atoms' potentials. The large cell has 256 sites.", "lab_check_and_known_error": "This kind missed its lab check for levels, sites and ionisation energies, and passed it for the type of doping. The levels were measured by tunnelling in Mo and W dichalcogenides on substrates, while these sheets are free, and are themselves uncertain by 0.1 to 0.35 eV. With spin–orbit shifts added, HSE06's one-electron levels missed 21 measured depths by 0.30 eV on average (14% of the gap, against a mark of 10%), mostly by being shallower, and ordered 87% of clearly different pairs rightly. Its charge transition levels missed 12 by 0.29 eV (15%), the screened hybrid's by 0.27 (14%), and both ordered only 55% rightly. HSE06 had the measured type of doping in 24 of 26 cases, and the site, shape or spin in 10 of 14, some of them measured on thicker crystals, and two hosts' ionisation energies missed by 3% on average. Before doubtful measurements were set aside those were 25 of 29, 10 of 15 and, for three hosts, 6%. No formation energy was checked against a measurement. In r²SCAN+rVV10, and mostly in Mo and W dichalcogenides, a cell about twice as large moved formation energies and levels by 0.02 eV on average (under 1% of the mean energy or gap), though a shallow carrier's can move by 0.2. In that functional VASP repeated 49 formation energies to 0.02 eV on average (0.7% of their mean size), and 99 levels to under 0.01 eV (0.3% of the gap). In 59 cases from across this kind, a search with three times the starts found an HSE06 state that was over 0.1 eV lower (4% of a typical gap) at 10 of 195 charges, by up to 0.85 eV, though at none in a Mo or W dichalcogenide.", "definitions": "A defect counts as named while its guests stay near their sites and no other atom leaves its own by most of a bond. Other defects of the same atoms, such as swaps, weren't searched in full. Charge transition levels are thermodynamic, between the lowest shapes and spins found at each charge, and include the weakly screened energy of charging a sheet in vacuum. Of the band gaps, only the screened hybrid's and G₀W₀'s have that energy too, so a level just beyond another method's edge (a negative depth) can be inside a free sheet's gap. The screened hybrid's depths can be a few tenths of an eV too large, as its gap is mostly wider than G₀W₀'s and lacks spin–orbit coupling. A substrate or a dielectric would narrow the gap, and make donors and acceptors shallower. A carrier spreads over the cell if its mean weight on the outer half of the atoms is over 60% of that on all. A charge that is only such a carrier isn't counted, and a method that doesn't hold a charge has no value for its levels. A defect that is positive at mid-gap acts as a donor, and one that is negative as an acceptor, while a neutral one may still be a deep trap. There two charges are given where a level lies within 0.1 eV, and a neutral defect's spread carrier counts as given up. The screening length is 2π times the in-plane polarisability. One-electron levels are Kohn–Sham eigenvalues above that method's valence band, aligned by the far atoms with no charge correction. They're among the ten bands on either side of the last filled one, less those that spread over the cell. Without spin or spin–orbit coupling each holds two electrons. HSE06's solid reservoirs have r²SCAN+rVV10's cells, which are scaled to its own minimum unless they hold layers, chains or molecules. In a limit that is rich in one of the host's elements, the monolayer sets the other's, and no further compound is considered. A method in which the monolayer is unstable against its elements has no such limits. Heights count from the bent sheet, and nearest atoms are in Å from the defect's middle, with z along the normal. Moments are Hirshfeld's. A small v is a vacancy.", "notes": ["Te_S(-2) ended with another shape in rev-vdW-DF2 than it started with.", "In HSE06 the level to the charge +2 lies well inside the valence band, and isn't listed.", "At the charge -1, HSE06 didn't hold a further electron at the defect.", "In the screened hybrid the charge +1 isn't listed as stable, since it's the lowest only at Fermi levels where the perfect sheet itself traps carriers, or within 0.05 eV of those."], "host_values": {"lattice_constants_Å": {"HSE06": [3.598], "r²SCAN+rVV10": [3.577], "rev-vdW-DF2": [3.61]}, "bonds_in_HSE06_Å": {"Ga–S": [2.33], "Ga–Ga": [2.46]}, "band_gap_eV": {"HSE06": 3.24, "screened hybrid": 4.29, "r²SCAN+rVV10": 2.81, "rev-vdW-DF2": 2.43, "r²SCAN+rVV10 with spin–orbit coupling": 2.8, "G₀W₀ from r²SCAN, on HSE06's structure": 4.25}, "valence_band_from_the_vacuum_eV": {"HSE06": -6.78, "screened hybrid": -7.34, "r²SCAN+rVV10": -6.49, "rev-vdW-DF2": -6.45, "r²SCAN+rVV10 with spin–orbit coupling": -6.49}, "static_screening_length_in_r²SCAN+rVV10_Å": 32.8, "carriers_trapped_by_the_perfect_sheet": {"about": "In the same cells and methods, the sheet with no defect was searched for a pair of holes or of electrons that traps itself, from joined atoms and broken bonds, and in HSE06 for a single carrier, from a few distortions. A positive depth means that they are lower trapped than in the band, and a negative one that the state is metastable. No barrier to trapping was calculated, and none of this was checked against a measurement.", "states": [{"carriers": "two electrons", "structure_in_HSE06": "Of the host's atoms, these have drawn together: Ga–Ga from 4.36 to 2.71 Å. Of the host's atoms, these have drawn apart: Ga–S from 2.33 to 3.26 Å and Ga–S from 2.33 to 3.27 Å.", "transition": "(0/-2)", "below_the_conduction_band_eV": {"HSE06": -0.64, "screened hybrid": -0.13, "r²SCAN+rVV10": -0.77}}, {"carriers": "a hole", "structure_in_HSE06": "No bond is made or broken. The largest moment is 0.12 μB, on Ga.", "transition": "(+1/0)", "above_the_valence_band_eV": {"HSE06": -0.27, "screened hybrid": 0.25}}, {"carriers": "two holes", "structure_in_HSE06": "Of the host's atoms, these have drawn apart: Ga–Ga from 2.46 to 4.32 Å.", "transition": "(+2/0)", "above_the_valence_band_eV": {"HSE06": -0.43, "screened hybrid": 0.01, "r²SCAN+rVV10": -0.83}}]}, "formation_energy_eV_per_formula_unit": {"HSE06": -1.55, "r²SCAN+rVV10": -1.46, "rev-vdW-DF2": -1.28}}, "formation_energy_when_neutral_eV": {"from solid Te (P3_121) and α-S": {"HSE06": 0.84, "r²SCAN+rVV10": 0.97, "rev-vdW-DF2": 0.9, "r²SCAN+rVV10 in the large cell": 0.96}, "on the two limits": "They are lower bounds, since a guest's own compounds with the host's elements may form first, which can raise them by several eV.", "Ga-rich, with Te from solid Te (P3_121)": {"HSE06": -0.71, "r²SCAN+rVV10": -0.49, "rev-vdW-DF2": -0.38}, "S-rich, with Te from solid Te (P3_121)": {"HSE06": 0.84, "r²SCAN+rVV10": 0.97, "rev-vdW-DF2": 0.9}}, "charge_with_the_Fermi_level_at_mid_gap": {"HSE06": "0", "screened hybrid": "0", "r²SCAN+rVV10": "0", "rev-vdW-DF2": "0"}, "charges_stable_within_the_gap": {"HSE06": [0], "screened hybrid": [0]}, "charge_transition_levels": [{"transition": "(+1/0)", "from_the_vacuum_eV": {"HSE06": -7.03, "screened hybrid": -7.07, "r²SCAN+rVV10": -6.82, "rev-vdW-DF2": -6.78, "r²SCAN+rVV10 with spin–orbit coupling": -6.82}, "above_the_valence_band_eV": {"HSE06": -0.26, "screened hybrid": 0.26, "r²SCAN+rVV10": -0.33, "rev-vdW-DF2": -0.34, "r²SCAN+rVV10 with spin–orbit coupling": -0.33}, "below_the_conduction_band_eV": {"HSE06": 3.49, "screened hybrid": 4.03, "r²SCAN+rVV10": 3.14, "rev-vdW-DF2": 2.77, "r²SCAN+rVV10 with spin–orbit coupling": 3.13}, "notes_on_the_results": {"caution": ["In HSE06 and the screened hybrid the perfect sheet's own level for trapped holes is deeper than this one or within 0.2 eV of it, so in this step the defect holds them little better, if at all."]}}, {"transition": "(0/-2)", "from_the_vacuum_eV": {"HSE06": -2.9, "screened hybrid": -2.91, "r²SCAN+rVV10": -2.94, "rev-vdW-DF2": -3.27, "r²SCAN+rVV10 with spin–orbit coupling": -2.94, "r²SCAN+rVV10 in the large cell": -2.94}, "above_the_valence_band_eV": {"HSE06": 3.87, "screened hybrid": 4.43, "r²SCAN+rVV10": 3.55, "rev-vdW-DF2": 3.18, "r²SCAN+rVV10 with spin–orbit coupling": 3.55, "r²SCAN+rVV10 in the large cell": 3.56}, "below_the_conduction_band_eV": {"HSE06": -0.63, "screened hybrid": -0.14, "r²SCAN+rVV10": -0.74, "rev-vdW-DF2": -0.75, "r²SCAN+rVV10 with spin–orbit coupling": -0.74, "r²SCAN+rVV10 in the large cell": -0.75}, "notes_on_the_results": {"caution": ["In HSE06 and the screened hybrid the perfect sheet's own level for trapped electrons is deeper than this one or within 0.2 eV of it, so in this step the defect holds them little better, if at all."]}}], "agreement_of_the_methods": "HSE06, r²SCAN+rVV10 and rev-vdW-DF2 agree on the sign of the formation energy from the elements, and span 0.13 eV, or 13% of the largest. HSE06, screened hybrid, r²SCAN+rVV10 and rev-vdW-DF2 agree on its charge at mid-gap. From the vacuum, the 4 functionals' (+1/0) levels span 0.29 eV, or 9% of HSE06's gap. From the vacuum, the 4 functionals' (0/-2) levels span 0.37 eV, or 11% of HSE06's gap.", "states": [{"charge": 1, "method": "HSE06", "net_spin_μB": 1, "structure": "One Te lies 0.46 Å outwards from a site of S, with 3 Ga at 2.61 and 2.63 (×2) Å.", "largest_moments_μB": ["Ga 0.12", "Ga 0.12", "S 0.09", "S 0.09", "S 0.09", "S 0.09", "S 0.08"], "Bader_charges_e": ["Te -0.45"], "one_electron_levels_in_the_gap_eV": {"HSE06": ["0.03: up, filled, 63% on S, 35% on Ga", "0.44: down, empty, 59% on S, 40% on Ga"], "r²SCAN+rVV10 with spin–orbit coupling": ["0.06: empty"]}, "charge_correction_eV": 0.81, "nearest_atoms": ["Te 0.00 0.00 2.82", "Ga 1.88 1.01 1.33", "Ga -1.87 1.09 1.33", "Ga 0.01 -2.17 1.33", "S 1.83 3.17 2.23", "S 3.70 -0.01 2.35", "S -1.84 3.19 2.35", "S -3.67 0.01 2.34", "S 1.85 -3.18 2.34", "S -1.83 -3.18 2.34"]}, {"charge": 0, "method": "HSE06", "net_spin_μB": 0, "structure": "One Te lies 0.43 Å outwards from a site of S, with 3 Ga at 2.62 Å.", "Bader_charges_e": ["Te -0.48"], "one_electron_levels_in_the_gap_eV": {"HSE06": ["0.00 (×3): filled, 62% on S, 35% on Ga"], "r²SCAN+rVV10 with spin–orbit coupling": ["0.01 (×4): filled"]}, "nearest_atoms": ["Te 0.00 0.00 2.79", "Ga 0.00 -2.17 1.33", "Ga 1.88 1.08 1.33", "Ga -1.88 1.09 1.33", "S 1.84 -3.19 2.34", "S 1.84 3.19 2.34", "S -1.84 -3.19 2.34", "S -1.84 3.19 2.34", "S 3.68 0.00 2.34", "S -3.68 0.00 2.34"]}, {"charge": -2, "method": "HSE06", "net_spin_μB": 0, "structure": "One Ga lies 0.42 Å inwards and 1.01 Å sideways from a site of Ga, with 2 S at 2.43 Å and 3 Ga at 2.43 and 2.83 (×2) Å. From it, that site's other neighbours are 1 S at 3.43 Å. One Te lies 0.66 Å outwards and 0.16 Å sideways from a site of S, with 3 Ga at 2.63 (×2) and 2.70 Å. Those two sites are 4.09 Å apart.", "Bader_charges_e": ["Ga +0.45", "Te -0.55"], "one_electron_levels_in_the_gap_eV": {"HSE06": ["0.04: filled, 64% on S, 36% on Ga", "0.14: filled, 63% on S, 36% on Ga", "0.18: filled, 60% on S, 37% on Ga", "0.29: filled, 60% on S, 31% on Ga, 8% on Te", "2.24: filled, 60% on Ga, 30% on S, 10% on Te"], "r²SCAN+rVV10 with spin–orbit coupling": ["0.03 (×4): filled", "0.13 (×2): filled", "0.17 (×2): filled", "0.32 (×2): filled", "2.08 (×2): filled"]}, "charge_correction_eV": 3.1, "nearest_atoms": ["Ga 1.23 0.71 -0.81", "Te -1.58 -0.91 3.02", "Ga 0.26 0.15 1.35", "Ga -1.47 -2.94 1.34", "Ga -3.28 0.20 1.34", "S -1.46 -0.84 -2.27", "S 0.35 2.35 -2.37", "S 2.21 -0.87 -2.37", "Ga 3.97 0.20 -1.30", "Ga 2.16 3.34 -1.30", "Ga 2.13 3.26 1.14", "Ga 3.89 0.22 1.14", "Ga -1.44 -2.77 -1.14", "Ga -3.12 0.14 -1.14", "Ga -1.39 3.29 -1.21", "Ga 2.16 -2.85 -1.21", "S 4.00 2.31 -2.36"], "next_states_found": [{"higher_by_eV": {"HSE06": 0.05}, "net_spin_μB": 0, "structure": "One Te lies 0.93 Å outwards and 0.28 Å sideways from a site of S, with 3 Ga at 2.62 (×2) and 2.92 Å. The sheet bends by 0.2 Å across the cell."}]}], "run_times": ["r²SCAN+rVV10 single point in our DFT code (48 atoms): 14 s on 4 vCPUs (AMD EPYC).", "r²SCAN+rVV10 rough relaxations of the search, up to eight in turn, in our DFT code, 14 runs (48 atoms): 39 to 2,364 s each on 4 vCPUs (AMD EPYC, Intel Xeon).", "relaxations with a learned potential, and not DFT (48 atoms): 7 s on one shared H100.", "relaxations with the learned potential PET-MAD, and not DFT (48 atoms): 54 s on 16 vCPUs (Intel Xeon).", "r²SCAN+rVV10 single point in our DFT code, 5 runs (144 atoms): 38 to 152 s each on 16 vCPUs (AMD EPYC, Intel Xeon, Intel Xeon 6975P-C).", "r²SCAN+rVV10 relaxation in our DFT code, 12 runs (144 atoms): 74 to 337 s each on 16 vCPUs (AMD EPYC, Intel Xeon).", "HSE06 single point in our DFT code (144 atoms): 14 s on one H200.", "HSE06 relaxation in our DFT code, 2 runs (144 atoms): 12 to 26 s each on one H200.", "HSE06 relaxation in our DFT code, 5 runs (144 atoms): 16 to 43 s each on one H100.", "HSE06 search for a lower electronic state in our DFT code, 3 runs (144 atoms): 41 to 91 s each on one H100.", "screened hybrid single point in our DFT code (144 atoms): 35 s on one H200.", "screened hybrid single point with a search for a lower electronic state in our DFT code, 2 runs (144 atoms): 57 to 60 s each on one H100.", "rev-vdW-DF2 single point in our DFT code (144 atoms): 43 s on 16 vCPUs (AMD EPYC).", "rev-vdW-DF2 relaxation with a search for a lower electronic state in our DFT code, 4 runs (144 atoms): 109 to 1,009 s each on 16 vCPUs (AMD EPYC, Intel Xeon, Intel Xeon 6975P-C).", "HSE06 search for a lower electronic state in our DFT code, 2 runs (144 atoms): 29 to 35 s each on one H200.", "r²SCAN+rVV10 search for a lower electronic state in our DFT code, 4 runs (144 atoms): 128 to 575 s each on 16 vCPUs (AMD EPYC, Intel Xeon).", "screened hybrid single point with a search for a lower electronic state in our DFT code, in which at least one calculation stopped for want of memory (144 atoms): 1,389 s on 16 vCPUs (Intel Xeon).", "screened hybrid single point with a search for a lower electronic state in our DFT code (144 atoms): 1,474 s on 60 vCPUs (AMD EPYC).", "r²SCAN+rVV10 spin–orbit single point in our DFT code (144 atoms): 12 s on one H200.", "r²SCAN+rVV10 spin–orbit single point with a search for a lower electronic state in our DFT code (144 atoms): 2,157 s on 32 vCPUs (Intel Xeon).", "r²SCAN+rVV10 single point in our DFT code (256 atoms): 74 s on 32 vCPUs (AMD EPYC).", "r²SCAN+rVV10 relaxation in our DFT code (256 atoms): 200 s on 32 vCPUs (AMD EPYC).", "screened hybrid single point with a search for a lower electronic state in our DFT code (144 atoms): 2,610 s on 16 vCPUs (AMD EPYC).", "r²SCAN+rVV10 spin–orbit single point with a search for a lower electronic state in our DFT code, 2 runs (144 atoms): 12 to 15 s each on one H100.", "r²SCAN+rVV10 relaxation in our DFT code, 2 runs (256 atoms): 17 to 19 s each on one H100."]}